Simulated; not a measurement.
{"formula": "KInS2", "space_group": "C2/c", "property": "the gap in a hybrid that is tuned to an exact condition in this crystal", "method": {"name": "an optimally tuned hybrid, starting from the crystal as relaxed in r²SCAN+rVV10", "program": "Our DFT code; Quantum ESPRESSO 7.5 and the patched development version 8.0dev_s227 for the tuning; Wannier90 4.0.3", "run_in": "an optimally tuned hybrid with spin–orbit coupling", "in_general": "It is a PBE-based variant of Wing et al.'s hybrid (arXiv:2012.03278). Exact exchange has a share 1/ε∞ at long range. At short range it is tuned until removing an electron from a valence Wannier function costs its level's depth. Elements beyond Ni bring spin–orbit coupling. On 16 simple solids' measured cells, ours missed measured gaps by 0.13 eV on average, 0.4 at worst, allowing for omitted zero-point motion. Quantum ESPRESSO gives the energies, Wannier90 the function, pydefect the images' term and our DFT code the bands. Our own scripts find the share and the function's level and spread, and take spin–orbit coupling and off-mesh edges from a simpler hybrid.", "caveats": ["With r²SCAN's permittivity in place of a hybrid's, this version's gaps lay 0.1 eV under the published method's on average in 16 solids, and 0.3 eV under at most."]}, "notes": ["The crystal as relaxed in r²SCAN+rVV10 was calculated, with no atom moved, in a hybrid based on PBE whose share of exact exchange changes smoothly with the distance between electrons, from one value to another, and is half-way at 1.3 Å. That distance, set by a range parameter of 0.2 per bohr, is held fixed. Quantum ESPRESSO and Wannier90 tuned the share, and our DFT code gave the bands.", "The share at short range was tuned on a Wannier function of the topmost isolated valence bands (5 per formula unit), the one whose mean level was highest in a first trial. Its centre is at S, and its spread is 2.04 Å²."], "values": {"band_gap_by_the_optimally_tuned_hybrid_in_eV": 4.08, "excess_of_the_least_direct_gap_over_the_band_gap_by_the_optimally_tuned_hybrid_in_eV": 0, "tuned_share_of_exact_exchange_at_short_range_in_%": 31.8, "spread_of_the_Wannier_function_that_it's_tuned_on_in_Å²": 2.04}, "structure": {"cell": {"a": 10.991, "b": 10.99, "c": 14.999, "beta": 101.72}, "sites": [["K", "8f", 0.0412, 0.1966, 0.3819], ["K", "8f", 0.2089, 0.4506, 0.1195], ["In", "8f", 0.0992, 0.1827, 0.6549], ["In", "8f", 0.1497, 0.4309, 0.8479], ["S", "4e", 0, 0.4336, 0.25], ["S", "4e", 0, 0.9536, 0.25], ["S", "8f", 0.0443, 0.3146, 0.9494], ["S", "8f", 0.2008, 0.0627, 0.5522], ["S", "8f", 0.2387, 0.1959, 0.2447]], "relaxed_in": "r²SCAN+rVV10", "starting_structure": "a measured one from the Crystallography Open Database"}, "notes_on_the_results": {"notes": ["At long range the share is 24.5%, the inverse of the electronic permittivity, which by perturbation theory in r²SCAN is 4.07, the mean of the principal values 3.84, 4.19 and 4.19.", "In exact theory, taking an electron out of the highest filled level costs just that level's depth. A solid's bands are too spread out to show whether a hybrid obeys this, so it is asked of the function. In a cell of 64 atoms, with 0.40 eV added for the hole's periodic images, taking the electron out cost 0.04 eV more than the depth at a share of 30%, and 0.05 eV less than the depth at a share of 34%. A straight line through those gives the tuned share, 31.8%. An error of a tenth in the images' term would move that by 1.9 points.", "Band gap in the tuned hybrid, with spin–orbit coupling: 4.08 eV, direct, at Γ. Without the coupling the band gap is 4.10 eV. The change that the coupling makes was found on a coarser k-mesh."]}, "run_times": {"this_calculation": ["Our DFT code, r²SCAN DFPT permittivity and Born charges with their ground state (32 atoms, 24 k-points, further k-points of its own for the field's response): 92 s on 16 vCPUs (Intel Xeon).", "pydefect, image-charge correction: 2 s on 4 vCPUs (Intel Xeon).", "Our DFT code, PBE-based global hybrid single point with band energies, 2 runs (32 atoms): 5.3 min (12 k-points, bands at 3 k-points) and 5.8 min (9 k-points, bands at 5 k-points) on 32 vCPUs (Intel Xeon).", "Our DFT code, range-separated hybrid single point, 2 runs (32 atoms): 1.8 min (9 k-points) and 5.7 min (12 k-points) on 32 vCPUs (Intel Xeon).", "Our DFT code, r²SCAN+SOC single point with band energies (32 atoms, 9 k-points, with a search for the band edges over many further k-points): 19 s on 16 vCPUs (AMD EPYC).", "Our DFT code, PBE-based global hybrid+SOC single point (32 atoms, 9 k-points): 36 min on 32 vCPUs (Intel Xeon)."]}}